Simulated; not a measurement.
{"formula": "Li2HP3O9", "space_group": "P1", "property": "electric field gradients and quadrupole couplings", "method": {"name": "r²SCAN", "program": "dft", "known_error": "In our tests on 74 crystals, 83 quadrupole couplings of various elements lay typically 10% from the measured ones, and within 25% four times in five, though small ones can be far off."}, "notes": ["The gradients are for atoms at rest. Vzz is the tensor's principal value of largest size. A coupling is the size of eQVzz/h, for the isotope's tabulated quadrupole moment Q (Stone, IAEA, INDC(NDS)-0833, 2021). A site's number counts its element's sites in the structure's order.", "Our tests had no ²H. Where water or a CH₃, NH₃ or NH₄ group turns, a measured coupling is an average, and can be far smaller.", "The remaining notes are on the crystal's structure and ground state.", "The gap in r²SCAN is typically 20 to 30% too narrow, by our tests."], "caution": "Some of these results are doubtful; see the notes after them.", "values": {"sites": {"Li1": {"Vzz_1e21_V_per_m2": 0.051, "asymmetry": 0.86, "Vzz_axis": "at 40° to its shortest bond (to O)", "isotope": "7Li", "quadrupole_coupling_size_MHz": 0.049, "highest_NQR_line_MHz": 0.028}, "Li2": {"Vzz_1e21_V_per_m2": 0.047, "asymmetry": 0.48, "Vzz_axis": "at 74° to its shortest bond (to O)", "isotope": "7Li", "quadrupole_coupling_size_MHz": 0.046, "highest_NQR_line_MHz": 0.024}, "Li3": {"Vzz_1e21_V_per_m2": 0.094, "asymmetry": 0.21, "Vzz_axis": "at 40° to its shortest bond (to O)", "isotope": "7Li", "quadrupole_coupling_size_MHz": 0.091, "highest_NQR_line_MHz": 0.046}, "Li4": {"Vzz_1e21_V_per_m2": 0.071, "asymmetry": 0.6, "Vzz_axis": "at 45° to its shortest bond (to O)", "isotope": "7Li", "quadrupole_coupling_size_MHz": 0.068, "highest_NQR_line_MHz": 0.036}, "H1": {"Vzz_1e21_V_per_m2": 1.72, "asymmetry": 0.25, "isotope": "2H", "quadrupole_coupling_size_MHz": 0.119, "highest_NQR_line_MHz": 0.097}, "H2": {"Vzz_1e21_V_per_m2": 1.33, "asymmetry": 0.3, "isotope": "2H", "quadrupole_coupling_size_MHz": 0.092, "highest_NQR_line_MHz": 0.076}, "P1": {"Vzz_1e21_V_per_m2": -5.29, "asymmetry": 0.43}, "P2": {"Vzz_1e21_V_per_m2": -7.57, "asymmetry": 0.5}, "P3": {"Vzz_1e21_V_per_m2": -9.29, "asymmetry": 0.58}, "P4": {"Vzz_1e21_V_per_m2": -7.79, "asymmetry": 0.45}, "P5": {"Vzz_1e21_V_per_m2": -5.42, "asymmetry": 0.34}, "P6": {"Vzz_1e21_V_per_m2": -9.33, "asymmetry": 0.58}, "O1": {"Vzz_1e21_V_per_m2": 7.89, "asymmetry": 0.27, "isotope": "17O", "quadrupole_coupling_size_MHz": 4.88, "highest_NQR_line_MHz": 1.44}, "O2": {"Vzz_1e21_V_per_m2": 13.4, "asymmetry": 0.42, "isotope": "17O", "quadrupole_coupling_size_MHz": 8.32, "highest_NQR_line_MHz": 2.42}, "O3": {"Vzz_1e21_V_per_m2": 8.39, "asymmetry": 0.58, "isotope": "17O", "quadrupole_coupling_size_MHz": 5.19, "highest_NQR_line_MHz": 1.47}, "O4": {"Vzz_1e21_V_per_m2": 13.9, "asymmetry": 0.31, "isotope": "17O", "quadrupole_coupling_size_MHz": 8.63, "highest_NQR_line_MHz": 2.54}, "O5": {"Vzz_1e21_V_per_m2": 8.25, "asymmetry": 0.3, "isotope": "17O", "quadrupole_coupling_size_MHz": 5.11, "highest_NQR_line_MHz": 1.51}, "O6": {"Vzz_1e21_V_per_m2": 7.91, "asymmetry": 0.3, "isotope": "17O", "quadrupole_coupling_size_MHz": 4.9, "highest_NQR_line_MHz": 1.44}, "O7": {"Vzz_1e21_V_per_m2": 8.08, "asymmetry": 0.27, "isotope": "17O", "quadrupole_coupling_size_MHz": 5.0, "highest_NQR_line_MHz": 1.48}, "O8": {"Vzz_1e21_V_per_m2": 13.2, "asymmetry": 0.43, "isotope": "17O", "quadrupole_coupling_size_MHz": 8.17, "highest_NQR_line_MHz": 2.37}, "O9": {"Vzz_1e21_V_per_m2": 8.84, "asymmetry": 0.62, "isotope": "17O", "quadrupole_coupling_size_MHz": 5.47, "highest_NQR_line_MHz": 1.54}, "O10": {"Vzz_1e21_V_per_m2": 11.1, "asymmetry": 0.96, "isotope": "17O", "quadrupole_coupling_size_MHz": 6.84, "highest_NQR_line_MHz": 1.82}, "O11": {"Vzz_1e21_V_per_m2": 13.2, "asymmetry": 0.47, "isotope": "17O", "quadrupole_coupling_size_MHz": 8.18, "highest_NQR_line_MHz": 2.36}, "O12": {"Vzz_1e21_V_per_m2": 7.92, "asymmetry": 0.23, "isotope": "17O", "quadrupole_coupling_size_MHz": 4.9, "highest_NQR_line_MHz": 1.46}, "O13": {"Vzz_1e21_V_per_m2": 7.89, "asymmetry": 0.3, "isotope": "17O", "quadrupole_coupling_size_MHz": 4.88, "highest_NQR_line_MHz": 1.44}, "O14": {"Vzz_1e21_V_per_m2": 8.23, "asymmetry": 0.3, "isotope": "17O", "quadrupole_coupling_size_MHz": 5.1, "highest_NQR_line_MHz": 1.5}, "O15": {"Vzz_1e21_V_per_m2": 13.8, "asymmetry": 0.34, "isotope": "17O", "quadrupole_coupling_size_MHz": 8.53, "highest_NQR_line_MHz": 2.5}, "O16": {"Vzz_1e21_V_per_m2": 10.6, "asymmetry": 0.9, "isotope": "17O", "quadrupole_coupling_size_MHz": 6.58, "highest_NQR_line_MHz": 1.77}, "O17": {"Vzz_1e21_V_per_m2": 7.79, "asymmetry": 0.19, "isotope": "17O", "quadrupole_coupling_size_MHz": 4.82, "highest_NQR_line_MHz": 1.44}, "O18": {"Vzz_1e21_V_per_m2": 13.4, "asymmetry": 0.39, "isotope": "17O", "quadrupole_coupling_size_MHz": 8.29, "highest_NQR_line_MHz": 2.42}}}, "structure": {"cell": {"a": 6.658, "b": 6.495, "c": 7.367, "alpha": 93.13, "beta": 104.16, "gamma": 90.49}, "sites": [["Li", "1a", 0, 0, 0], ["Li", "1a", 0.1877, 0.259, 0.7112], ["Li", "1a", 0.4858, 0.988, 0.0158], ["Li", "1a", 0.695, 0.249, 0.7036], ["H", "1a", 0.4533, 0.5653, 0.6768], ["H", "1a", 0.7831, 0.683, 0.0428], ["P", "1a", 0.0436, 0.4699, 0.0821], ["P", "1a", 0.1314, 0.7747, 0.6394], ["P", "1a", 0.3437, 0.9957, 0.4017], ["P", "1a", 0.4864, 0.4714, 0.0824], ["P", "1a", 0.6879, 0.7801, 0.6283], ["P", "1a", 0.8224, 0.2521, 0.3149], ["O", "1a", 0.1752, 0.9437, 0.7892], ["O", "1a", 0.1693, 0.848, 0.447], ["O", "1a", 0.2347, 0.5733, 0.6807], ["O", "1a", 0.28, 0.5269, 0.1473], ["O", "1a", 0.2868, 0.022, 0.1968], ["O", "1a", 0.3889, 0.1739, 0.541], ["O", "1a", 0.4535, 0.298, 0.9376], ["O", "1a", 0.5411, 0.8439, 0.4384], ["O", "1a", 0.5723, 0.6744, 0.0448], ["O", "1a", 0.6075, 0.5681, 0.6694], ["O", "1a", 0.6244, 0.399, 0.2769], ["O", "1a", 0.7154, 0.9461, 0.7784], ["O", "1a", 0.7867, 0.0739, 0.1755], ["O", "1a", 0.882, 0.2259, 0.5198], ["O", "1a", 0.8893, 0.7208, 0.5664], ["O", "1a", 0.9422, 0.68, 0.0404], ["O", "1a", 0.987, 0.3083, 0.9274], ["O", "1a", 0.998, 0.4046, 0.2712]], "relaxed_in": "r²SCAN", "starting_structure": "a guess, made by putting other elements into another crystal's structure, and relaxing or resizing it with learned potentials"}, "ground_state": {"method": "r²SCAN", "program": "dft", "energy_above_hull_meV_per_atom": 5, "magnetic_order": "none"}, "notes_on_the_results": {"notes": ["Where the asymmetry is near 1, Vzz's sign and axis say little."]}, "run_times": {"this_property": ["r²SCAN single point with electric field gradients (30 atoms, 144 k-points): 30 s on 16 vCPUs (Intel Xeon)."]}}